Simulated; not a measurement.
{"formula": "Zr2Cr4Al3C3", "space_group": "C2/c", "property": "orbital make-up of the electronic states", "method": {"name": "r²SCAN, with Löwdin's projections of the states", "program": "our DFT code", "known_error": "In our tests on 61 crystals, our DFT code and VASP agreed within 0.05 eV on a centre and 1 point on a share nine times in ten, but another choice of orbitals often changes a share by 10 to 60% of itself, and typically moves a centre by 0.1 eV, or by 0.3 for an early metal's d and 0.7 for a metal's p."}, "notes": ["Our DFT code projects the states on free atoms' orbitals, made orthogonal by Löwdin's method, and our own script averages over energy, so counts and shares are approximate.", "A shell's centre is the mean energy of the middle 80% of its filled states, over all its element's atoms, and its marks are the means around their 10% and 90% points. Its count includes its share of the bonds, so a formally empty shell has one too.", "Energies are from the Fermi level, and states are counted down to −17 eV. A shell may have gaps between its marks, so its centre is a mean and needn't be a level. Weight in a distant band can pull a mark far out, and the centre too.", "Densities of states are of both spins, and are converged to about 5%, except beside narrow peaks and in dips. Those at the Fermi level are averaged over about 0.1 eV, so beside a steep edge they take in its tail.", "The rest of the states lies in shells that aren't named, such as most elements' outer s, or in no orbital, as between the atoms. Most metals' empty p shells aren't projected on, so their neighbours' counts and shares take in part of that weight.", "The remaining notes are on the crystal's structure and ground state.", "r²SCAN puts the magnetic metals Cr, Fe and Co too low in energy beside many of their compounds, so one that has been made can seem unstable, most of all where that element is among its competing phases.", "r²SCAN can give a metal moments that are too large, or that the real one lacks, and can choose the wrong order."], "values": {"filled_shells": {"Zr 4d": {"electrons_per_atom": 3.0, "centre_eV": -3.0, "lower_mark_eV": null, "upper_mark_eV": -0.7}, "Cr 3d": {"electrons_per_atom": 5.1, "centre_eV": -2.59, "lower_mark_eV": -6.0, "upper_mark_eV": -0.6}, "Al 3p": {"electrons_per_atom": 2.4, "centre_eV": -3.53, "lower_mark_eV": null, "upper_mark_eV": -1.3}, "C 2p": {"electrons_per_atom": 3.2, "centre_eV": -4.44, "lower_mark_eV": -5.9, "upper_mark_eV": -2.5}}, "states_at_the_fermi_level_per_eV_per_atom": 0.43, "mean_states_per_eV_per_atom_in_ranges_from_the_fermi_level": {"−1.5 to 0 eV": 0.55, "−0.3 to 0 eV": 0.35, "0 to 0.3 eV": 0.48, "0 to 1.5 eV": 0.6}, "shares_at_the_fermi_level_percent": {"Cr 3d": 62, "Zr 4d": 20, "Al 3p": 7, "C 2p": 6, "the rest": 6}, "states_at_the_fermi_level_per_eV_per_atom_of_its_element": {"Zr 4d": 0.5, "Cr 3d": 0.79, "Al 3p": 0.12, "C 2p": 0.095}}, "structure": {"cell": {"a": 9.053, "b": 5.232, "c": 13.275, "beta": 103.29}, "sites": [["Zr", "8f", 0.0425, 0.081, 0.887], ["Cr", "8f", 0.1084, 0.4097, 0.0756], ["Cr", "8f", 0.2283, 0.4194, 0.4243], ["Al", "4e", 0, 0.4257, 0.25], ["Al", "8f", 0.2449, 0.1601, 0.2501], ["C", "4c", 0.25, 0.25, 0], ["C", "8f", 0.0863, 0.2588, 0.4998]], "relaxed_in": "r²SCAN", "starting_structure": "a calculated one from the Open Quantum Materials Database"}, "ground_state": {"method": "r²SCAN", "program": "our DFT code", "energy_above_hull_meV_per_atom": 14, "magnetic_order": "antiferromagnetic"}, "notes_on_the_results": {"notes": ["Part of Zr 4d lies far down, among the s bands, which pull its lower mark down to −7.9 eV, so that isn't given as a value.", "Part of Al 3p lies far down, among the s bands, which pull its lower mark down to −7.4 eV, so that isn't given as a value.", "Within 1.5 eV of the Fermi level the density of states, per eV and atom and averaged over about 0.1 eV, is highest (0.89) at −1.00 eV. It stays above half of that from −2.83 to −0.43 eV, which reaches beyond those 1.5 eV. Within 1.5 eV of the Fermi level it is lowest (0.32) at −0.15 eV."]}, "run_times": {"this_property": ["Our DFT code, r²SCAN single point with density of states (24 atoms, 8×8×8 k-mesh, 15×15×15 k-mesh for the density of states, spin-polarised): 19 min on 16 vCPUs (AMD EPYC)."]}}